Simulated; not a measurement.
{"material": "P-6m2 TaN(11-20) on P6₃/mmc Ti₃Al(0001)", "family": "joints between two conductors", "design": {"substrate": "Ti3Al", "film": "TaN P-6m2", "fit": 1}, "method": "One abrupt interface between two stoichiometric slabs in vacuum, at 0 K, with the film strained to the substrate. Indices are on the axes of each space group's standard setting. Each crystal was relaxed beforehand in r²SCAN+rVV10 in VASP. The learned potential PET-MAD ranked its faces and endings, and with D3 chose the arrangement, and but for magnetic metals and some other magnets set the film's thinning and inner displacements and each slab's far face, which DFT holds as they are. r²SCAN+rVV10 in our DFT code (PAW, 480 eV, dipole correction) relaxed up to 6 Å on each side of the interface, and the same atoms of each slab alone, for up to three pairs of endings. The values are those of the pair with the highest work of separation less the cost of its two cuts, which is the potential's less what the bare slabs gain in DFT.", "check_against_measurements": {"summary": "The works were compared with published values for 30 pairs. The 6 pairs of solid elements, whose values rest on estimated surface energies, were 0.27 J/m² off (root mean square), but the 24 of a metal on a carbide, nitride or boride, mostly measured as liquid drops and then raised by 28% (the median by which the solid metals' calculated surface energies exceed their liquids' measured surface tensions), were 1.3 J/m² too high on average, and their differences hardly beat predicting none (1.15 against 1.26 J/m²). The work functions of 41 faces, nearly all of elements, were 0.31 eV off, and 0.11 eV too low on average. Works between other compounds, and the distance, are unchecked. About a fifth of the library was added after this comparison: most of its magnets, ordered alloys and semimetals, every crystal of over 24 atoms, and those with Pr, Nd or a noble gas.", "properties": {"work of separation": {"bar": "missed, with an error in a change of 1.18 J/m², against a bar of 0.45 and 1.44 for predicting no change", "least_change_taken_as_resolved": "1.45 J/m²"}, "contact potential": {"bar": "missed, with an error in a change of 0.41 eV, against a bar of 0.30 and 0.82 for predicting no change", "least_change_taken_as_resolved": "0.45 eV"}}}, "warnings": ["Nothing tests whether the two crystals would react, or whether this interface could be grown. Other faces, endings or oxygen contents can give very different values."], "substrate": {"formula": "Ti3Al", "space_group": "P6_3/mmc", "lattice_lengths_A": [5.74, 5.74, 4.624], "face": "(0001)", "cells_in_the_ending": 1, "outer_planes_before_relaxing": "Ti₃Al, Ti₃Al at 2.3 Å", "bare_work_function_eV": 4.36}, "film": {"formula": "TaN", "space_group": "P-6m2", "lattice_lengths_A": [2.931, 2.931, 2.881], "face": "(11-20)", "cells_in_the_ending": 1, "outer_planes_before_relaxing": "TaN, TaN at 1.5 Å, TaN at 2.9 Å", "note": "The lattice lengths are the unstrained crystal's, and the bare levels the strained film's.", "bare_work_function_eV": 4.64}, "fit": "2 cells of TaN(11-20) on 1 of Ti₃Al(0001), with [0001] along [11-20], in 28.5 Å² and 52 atoms; the film is strained by −0.4% and −2.1% in the plane and +0.8% along its normal", "values": {"work_of_separation_J_per_m2": 4.83, "shortest_distance_across_A": 2.21, "contact_potential_eV": 0.28}, "standard_errors": {}, "definitions": {"work_of_separation_J_per_m2": "The energy to part the interface into two relaxed slabs, with the film still strained.", "shortest_distance_across_A": "The shortest distance between an atom of the substrate and one of the film.", "contact_potential_eV": "The film's work function less the substrate's, on the bare faces that join."}, "search": ["the learned potential PET-MAD, with D3's dispersion, relaxed 32 placings, and has a work of separation of 5.36 J/m² for this one", "Ti₃Al ends, before relaxing and in one cell of its face, in Ti₃Al, Ti₃Al at 2.3 Å", "TaN ends, before relaxing and in one cell of its face, in TaN, TaN at 1.5 Å, TaN at 2.9 Å"], "other_endings": [], "bonding": "shortest distance across 2.21 Å (N–Ti, the film's atom first); contacts within 1.17 times their covalent radii and 0.7 Å of both atoms' shortest: N–Ti 17.5 per nm² at 2.21–2.52 Å, Ta–Al 7.0 per nm² at 2.73 Å, Ta–Ti 14.0 per nm² at 2.74–2.91 Å", "structure": {"cell_A": [[5.74, 0.0, 0.0], [-2.87, 4.971, 0.0], [0.0, 0.0, 34.56]], "symbols": "Ti Ti Ti Al Ti Ti Ti Al Ti Ti Ti Al Ti Ti Ti Al Ti Ti Ti Al Ta N Ta N Ta N Ta N Ta N Ta N Ta N Ta N Ta N Ta N Ta N Ta N Ta N Ta N Ta N Ta N", "substrate_atoms": 20, "positions_from_the_learned_potential_A": [[1.52, 0.87, 6.65], [2.87, 3.21, 6.64], [4.21, 0.88, 6.64], [-0.0, 3.31, 6.54], [1.42, 4.13, 8.87], [0.0, 1.68, 8.87], [-1.41, 4.13, 8.87], [2.87, 1.66, 8.93], [1.46, 0.85, 11.21], [2.87, 3.28, 11.21], [4.28, 0.85, 11.21], [-0.0, 3.31, 11.21], [1.42, 4.19, 13.4], [0.0, 1.68, 13.58], [-1.43, 4.19, 13.4], [2.87, 1.69, 13.62], [1.46, 1.12, 16.24], [2.86, 3.68, 15.57], [4.27, 1.12, 16.24], [-0.01, 3.45, 15.56], [4.29, 1.18, 28.02], [2.85, 2.66, 27.97], [-1.45, 3.54, 26.66], [2.85, 0.25, 26.64], [4.29, 1.07, 25.15], [2.85, 2.73, 25.13], [-1.45, 3.55, 23.69], [2.85, 0.23, 23.68], [4.29, 1.06, 22.2], [2.85, 2.72, 22.22], [-1.45, 3.55, 20.75], [2.85, 0.24, 20.74], [4.29, 1.07, 19.23], [2.86, 2.74, 19.27], [-1.43, 3.59, 17.87], [2.86, 0.29, 17.76], [1.42, 1.18, 28.02], [-0.02, 2.66, 27.97], [1.42, 3.54, 26.66], [-0.02, 0.25, 26.64], [1.42, 1.07, 25.15], [-0.02, 2.73, 25.13], [1.42, 3.55, 23.69], [-0.02, 0.23, 23.68], [1.42, 1.06, 22.2], [-0.02, 2.72, 22.22], [1.42, 3.55, 20.75], [-0.02, 0.24, 20.74], [1.42, 1.07, 19.23], [-0.01, 2.72, 19.28], [1.41, 3.59, 17.88], [-0.01, 0.2, 17.61]], "relaxed_positions_A": [[1.52, 0.87, 6.65], [2.87, 3.21, 6.64], [4.21, 0.88, 6.64], [-0.0, 3.31, 6.54], [1.42, 4.13, 8.87], [0.0, 1.68, 8.87], [-1.41, 4.13, 8.87], [2.87, 1.66, 8.93], [1.46, 0.85, 11.21], [2.87, 3.28, 11.21], [4.28, 0.85, 11.21], [0.0, 3.31, 11.21], [1.4, 4.2, 13.42], [-0.0, 1.68, 13.56], [-1.4, 4.21, 13.42], [2.87, 1.7, 13.61], [1.46, 1.08, 16.27], [2.87, 3.69, 15.57], [4.27, 1.09, 16.28], [-0.01, 3.45, 15.56], [4.3, 1.12, 28.06], [2.86, 2.59, 28.01], [-1.44, 3.48, 26.71], [2.86, 0.19, 26.69], [4.3, 1.01, 25.19], [2.86, 2.67, 25.18], [-1.44, 3.49, 23.73], [2.86, 0.17, 23.72], [4.3, 1.0, 22.24], [2.86, 2.66, 22.25], [-1.44, 3.48, 20.79], [2.86, 0.18, 20.76], [4.29, 0.99, 19.25], [2.86, 2.66, 19.32], [-1.43, 3.5, 17.89], [2.86, 0.22, 17.77], [1.43, 1.12, 28.06], [-0.01, 2.59, 28.01], [1.43, 3.48, 26.71], [-0.01, 0.19, 26.69], [1.43, 1.01, 25.19], [-0.01, 2.67, 25.18], [1.43, 3.49, 23.73], [-0.01, 0.17, 23.72], [1.43, 1.0, 22.24], [-0.01, 2.66, 22.25], [1.43, 3.48, 20.79], [-0.01, 0.18, 20.76], [1.43, 0.99, 19.25], [-0.01, 2.65, 19.32], [1.42, 3.5, 17.89], [-0.01, 0.15, 17.65]], "largest_force_eV_per_A": 0.027}, "run_times": ["structure search with the learned potential PET-MAD and D3 (52 atoms): 87 s on 16 vCPUs (AMD EPYC).", "r²SCAN+rVV10 relaxation of a slab in our DFT code, 3 runs (20 to 52 atoms): 43 to 79 s each on 16 vCPUs (AMD EPYC, Intel Xeon).", "r²SCAN+rVV10 single point of a slab in our DFT code, 3 runs (20 to 52 atoms): 21 to 101 s each on 16 vCPUs (AMD EPYC)."]}